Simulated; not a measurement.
{"formula": "CuO", "space_group": "I4/m", "property": "magnetic ordering temperature, exchange couplings and magnons", "method": {"name": "r²SCAN linear response, with a classical Monte Carlo", "program": "The DFT code and UppASD 6.0.2"}, "notes": ["These values belong to the calculated collinear order, which may well not be the real one, and another order would have others.", "The spins are turned slightly, with all the electrons free to relax, and the energy is mapped on E = −Σ J e·e over pairs of unit vectors, so a positive J favours parallel spins.", "The response leaves out the U with which the crystal was relaxed.", "The model leaves out anisotropy, which can hold a collinear order against a small gain.", "The Curie–Weiss temperature is much rougher than an ordering temperature, and can have the wrong sign where couplings compete.", "A coupling's neighbours are the number of such pairs that an atom of its first site has, on average.", "With the same couplings, quantum spins S would have mean-field and Curie–Weiss temperatures (S + 1)/S times as large as these classical ones.", "The remaining notes are on the crystal's structure and ground state.", "In our tests on ten oxides and oxychlorides of divalent Cu, the gap in r²SCAN with a U missed measured ones by 0.4 eV on average, and was from 1.0 too narrow to 0.4 too wide.", "r²SCAN+U can choose the wrong magnetic order, or give one to a crystal that really has none."], "caution": "Some of these results are doubtful; see the notes after them.", "structure": {"cell": {"a": 6.887, "c": 3.871}, "sites": [["Cu", "8h", 0.1025, 0.2913, 0], ["O", "8h", 0.1734, 0.6405, 0]], "relaxed_in": "r²SCAN+U (U = 3 eV on Cu)", "starting_structure": "a calculated one from the Alexandria database"}, "values": {"neel_temperature_K": null, "mean_field_temperature_K": null, "curie_weiss_temperature_K": -200, "model_keeps_the_order": false, "magnon_bandwidth_meV": null, "mean_spins_with_what_they_induce_μB": {"Cu": 0.8}, "chief_couplings": [{"pair": "Cu–Cu", "distance_Å": 2.86, "neighbours": 1.5, "spins": "33% opposed", "J_meV": 3.6}, {"pair": "Cu–Cu", "distance_Å": 2.86, "neighbours": 0.5, "spins": "opposed", "J_meV": 1.2}, {"pair": "Cu–Cu", "distance_Å": 2.98, "neighbours": 2, "spins": "half opposed", "J_meV": -1.0}, {"pair": "Cu–Cu", "distance_Å": 2.98, "neighbours": 2, "spins": "half opposed", "J_meV": -0.5}, {"pair": "Cu–Cu", "distance_Å": 3.01, "neighbours": 1, "spins": "parallel", "J_meV": -0.13}, {"pair": "Cu–Cu", "distance_Å": 3.01, "neighbours": 1, "spins": "parallel", "J_meV": -0.09}, {"pair": "Cu–Cu", "distance_Å": 3.2, "neighbours": 0.5, "spins": "parallel", "J_meV": 0.29}, {"pair": "Cu–Cu", "distance_Å": 3.2, "neighbours": 0.5, "spins": "opposed", "J_meV": -0.26}, {"pair": "Cu–Cu", "distance_Å": 3.87, "neighbours": 2, "spins": "opposed", "J_meV": -26.9}, {"pair": "Cu–Cu", "distance_Å": 4.25, "neighbours": 0.5, "spins": "parallel", "J_meV": -1.5}, {"pair": "Cu–Cu", "distance_Å": 4.25, "neighbours": 0.5, "spins": "parallel", "J_meV": -1.0}, {"pair": "Cu–Cu", "distance_Å": 4.37, "neighbours": 2, "spins": "half opposed", "J_meV": 2.4}, {"pair": "Cu–Cu", "distance_Å": 5.84, "neighbours": 1, "spins": "parallel", "J_meV": -1.0}, {"pair": "Cu–Cu", "distance_Å": 5.84, "neighbours": 3, "spins": "67% opposed", "J_meV": -0.4}]}, "ground_state": {"method": "r²SCAN+U", "program": "dft", "energy_above_hull_meV_per_atom": 76, "magnetic_order": "antiferromagnetic"}, "notes_on_the_results": {"notes": ["In this calculation it is an insulator. The moment on O (0.15 μB) counts as induced, and not as a spin. Induced moments are by Hirshfeld's partitioning.", "All of one atom's couplings add up to: Cu +60.9 meV. In such a sum each counts as positive where it favours this order. The model fades them out between 7 and 14 Å, and each sum is of the faded ones, though the chief couplings are given whole. Pairs that the crystal's symmetry relates have different couplings in this order, which no Heisenberg model on a rigid lattice would give. One cause may be that the order strains the cell, so that the pairs' lengths differ from those listed by up to 0.02 Å. The couplings are therefore averaged, and then add up to: Cu +56.4 meV. In the model, parallel spins lie 54 meV per spin above this order, with the structure held.", "Cooled in UppASD, the model ends in a spiral or canted state, 3.7 meV per spin below this order. That gain is 11.7% of the cooled state's energy. In that state the Cu–Cu pairs at 2.86 Å that are opposed in this order have a mean cosine of +0.46, and the Cu–Cu pairs at 4.37 Å that are opposed in this order have a mean cosine of +0.99. That is for the averaged couplings. With those that were calculated, a small turn lowers this order's energy markedly, so a canted state or another order may lie lower.", "In a classical Monte Carlo (UppASD) the cooled state orders at 94 K, against 247 K in mean field. Since that state isn't the collinear order that was calculated, neither of its temperatures is given as a value. Couplings from small turns may not hold so far from the calculated order, so they suggest only that turning some spins would lower it.", "The response is on a k-mesh of 200 points, with a smearing of 0.05 eV.", "On Cu, r²SCAN's magnons are probably too high, as Sr₂CuO₂Cl₂'s are by nearly half.", "The remaining notes are on the crystal's structure and ground state.", "The crystal lies 76 meV per atom above another structure of this formula, one from the Materials Project in space group C2/c. That structure was calculated in its measured magnetic order, which our search of orders doesn't reach.", "In its magnetic order, a distortion strains the crystal by up to 0.2% and shifts atoms by up to 0.01 Å, which is averaged out in the structure that is given."]}, "run_times": {"this_property": ["r²SCAN single point (16 atoms, 100 k-points, spin-polarised, light settings): 18 s on 16 vCPUs (AMD EPYC).", "r²SCAN single point with exchange couplings (16 atoms, 200 k-points, spin-polarised): 8.3 min on 16 vCPUs (Intel Xeon).", "UppASD, classical Heisenberg Monte Carlo temperature scan with the model's ground state (8 spins and 1,972 couplings per cell, supercells of some thousands of spins): 4.7 min on 2 vCPUs (AMD EPYC).", "Together these used 2.5 vCPU-hours."]}}